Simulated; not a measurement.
{"formula": "InGaF6", "space_group": "R-3", "property": "Seebeck coefficient against doping and temperature", "of": {"carriers": "holes"}, "method": {"name": "Boltzmann equation at a constant relaxation time, on HSE06's bands with spin–orbit coupling", "program": "The DFT code and BoltzTraP2 26.3.1", "known_error": "In our only tests with gaps over 1 eV in r²SCAN, on three oxides and TiCoSb, whose gaps reach 2.2 eV, it fell short of all 14 measured coefficients, typically by a third. Our tests had bands that were fitted to HSE06's levels at fewer k-points."}, "notes": ["Each mass is that of one parabolic band with as many holes and the same conductivity or Seebeck coefficient.", "The values without an axis are for grains of all orientations side by side.", "While one sign of carrier conducts, the coefficient depends on how the relaxation time changes with energy, and not on its length. The second set of values has scattering in proportion to the density of states, which in doped crystals missed measurements by more, nearly always falling short, and sometimes had the wrong sign.", "Doping only moves the Fermi level in the static crystal's bands, which is crude at 10²¹ per cm³. Phonon drag and polarons are left out, and whether the crystal can be so doped or so heated isn't calculated.", "The remaining notes are on the crystal's structure and ground state.", "The gap of a halide in r²SCAN is typically 25 to 35% too narrow, by our tests."], "caution": "Some of these results are doubtful; see the notes after them.", "values": {"net_doping_per_cm3": [1e+18, 1e+19, 1e+20, 1e+21], "seebeck_coefficient_microvolt_per_K": {"300 K": [779, 580, 384, 198], "600 K": [872, 674, 476, 279], "900 K": [921, 722, 524, 326]}, "seebeck_coefficient_with_scattering_by_density_of_states_microvolt_per_K": {"300 K": [701, 503, 305, 116], "600 K": [805, 606, 408, 212], "900 K": [864, 666, 468, 270]}, "seebeck_coefficient_by_axis_microvolt_per_K": {"a": {"300 K": [777, 578, 382, 196], "600 K": [870, 672, 474, 277], "900 K": [918, 720, 522, 324]}, "c": {"300 K": [783, 585, 388, 204], "600 K": [876, 678, 479, 283], "900 K": [925, 727, 528, 331]}}, "conductivity_over_relaxation_time_1e18_per_ohm_m_s": {"300 K": [0.0052, 0.052, 0.51, 4.5], "600 K": [0.0024, 0.024, 0.24, 2.3], "900 K": [0.0015, 0.015, 0.15, 1.4]}, "conductivity_over_relaxation_time_by_axis_1e18_per_ohm_m_s": {"a": {"300 K": [0.0053, 0.053, 0.52, 4.6], "600 K": [0.0024, 0.024, 0.24, 2.3], "900 K": [0.0015, 0.015, 0.15, 1.4]}, "c": {"300 K": [0.005, 0.05, 0.49, 4.3], "600 K": [0.0024, 0.024, 0.24, 2.2], "900 K": [0.0015, 0.015, 0.15, 1.5]}}, "fermi_level_below_the_valence_band_top_eV": {"300 K": [-0.17, -0.11, -0.05, 0.01], "600 K": [-0.43, -0.31, -0.19, -0.07], "900 K": [-0.7, -0.52, -0.34, -0.16]}, "conductivity_mass_in_electron_masses": {"300 K": [5.4, 5.4, 5.5, 6.3], "600 K": [12, 12, 12, 13], "900 K": [19, 19, 19, 20]}, "seebeck_mass_in_electron_masses": {"300 K": [9.1, 9.1, 9.2, 9.5], "600 K": [9.4, 9.4, 9.4, 9.3], "900 K": [9.1, 9.1, 9.1, 9.0]}, "highest_power_factor_over_relaxation_time_1e10_W_per_m_K2_s": {"300 K": 18, "600 K": 18, "900 K": 15}, "doping_at_that_power_factor_per_cm3": {"300 K": 1e+21, "600 K": 1e+21, "900 K": 1e+21}, "seebeck_coefficient_at_that_power_factor_microvolt_per_K": {"300 K": 198, "600 K": 279, "900 K": 326}, "gap_of_these_bands_eV": 6.98}, "structure": {"cell": {"a": 5.102, "c": 13.812}, "sites": [["In", "3a", 0, 0, 0], ["Ga", "3b", 0, 0, 0.5], ["F", "18f", 0.0191, 0.3793, 0.246]], "relaxed_in": "r²SCAN", "starting_structure": "a calculated one from the Alexandria database"}, "ground_state": {"method": "r²SCAN", "program": "dft", "energy_above_hull_meV_per_atom": 0, "magnetic_order": "none"}, "notes_on_the_results": {"notes": ["The holes are so heavy that they may hop rather than move in bands, which the calculation assumes.", "HSE06's levels were calculated at every k-point. A rough fit to them, from r²SCAN's bands, served only to choose the first of those k-points.", "The bands have a gap of 6.98 eV, against a gap of 5.53 eV in r²SCAN with spin–orbit coupling.", "Within 0.3 eV of their top, the valence bands have maxima at the zone-boundary point k = (0, 0.5, 1) (3 valleys), at Γ (one valley, 0.07 eV lower), at Γ (one valley, 0.10 eV lower), at the zone-boundary point k = (0, 0.5, 1) (3 valleys, 0.13 eV lower) and further off at other points. Here k is in the reciprocal axes of the conventional cell. Valleys with a barrier of under 15 meV between them count as one. Where two bands cross, the interpolation can make the crossing look like a valley.", "The sums count the calculated bands' states within 1.2 eV of the band edges, with BoltzTraP2's limit on the Fermi function's argument (fd._FD_XMAX) set to 60. For the second set, our script finds the mean squared velocity at each energy in bins of 0.005 meV, on up to eight randomly shifted k-meshes.", "BoltzTraP2 interpolated the bands from 137 k-points that symmetry leaves distinct, and misses further points near the edges by about 1 meV. As a check, the sums were repeated with those further points in the interpolation, with other random shifts. That changes the given tables of Seebeck coefficients and conductivities by 2% or less, with a coefficient's size taken as at least 86 μV/K and at most 500.", "The highest power factor is sought among the dopings of 10¹⁷ to 10²¹ per cm³ that give the coefficient the carriers' own sign, and leave the Fermi level within 0.5 eV of the gap. At 300, 600 and 900 K it is still rising at one of those limits."]}, "run_times": {"this_property": ["r²SCAN+SOC single point with band energies, 3 runs (8 atoms, 98 k-points): from 5 s (bands at 27 k-points) to 12 s (bands at 74 k-points) on 16 vCPUs (AMD EPYC), summing to 24 s.", "r²SCAN+SOC single point with band energies (8 atoms, 98 k-points, bands at 14 k-points): 9 s on 4 vCPUs (AMD EPYC).", "Gaussian-process model of a hybrid's correction to the bands, 3 runs: 2 s each on 4 vCPUs (Intel Xeon), summing to 6 s.", "HSE06+SOC single point with band energies, 2 runs (8 atoms, 4×4×4 k-mesh, light settings): 37 s (bands at 17 k-points) and 58 s (bands at 22 k-points) on 16 vCPUs (AMD EPYC).", "HSE06+SOC single point with band energies (8 atoms, 4×4×4 k-mesh, bands at 177 k-points, light settings): 15 min on 16 vCPUs (Intel Xeon).", "BoltzTraP2, band interpolation and Boltzmann transport, 2 runs (8 atoms, 11 bands): 25 s (177 irreducible k-points) and 26 s (137 irreducible k-points) on 4 vCPUs (AMD EPYC).", "BoltzTraP2, band interpolation and search for valleys (8 atoms, 11 bands, 137 irreducible k-points): 4 s on 4 vCPUs (AMD EPYC).", "Together these used 4.7 vCPU-hours."]}}